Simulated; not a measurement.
{"material": "amorphous Al₀.₆Ta₀.₄O₁.₉ on Ge", "family": "amorphous insulators on silicon, germanium and other cubic channels", "design": {"channel": "Ge", "host": "Al", "guest": "Ta", "share": 0.4, "nitrogen": 0}, "what": "one cell of amorphous Al₀.₆Ta₀.₄O₁.₉", "formula": "Al23Ta15O72", "method": "Quenched from the melt with the learned potential PET-MAD, which also gave the vibrations, and relaxed with its cell in r²SCAN (our DFT code). The gap with vibrations is from one snapshot, so its difference from the gap at rest is noisy. A gap is at Γ. It passes over one filled level for every 20 anions, and up to as many empty ones that are spread over fewer than ten atoms. The optical permittivity is from r²SCAN in VASP.", "check_against_measurements": {"summary": "This method failed its check, against internal photoemission from one group on 12 channels and photoemission from seven groups on silicon. Between channels, a change in the insulator's conduction edge over the channel's valence edge was 0.68 eV off (root mean square), where 0.5 was allowed and predicting no change gives 0.70. A change of insulator was 0.69 eV off for electrons, against 0.64, and 0.87 for holes, against 0.92. Without silica, both were about twice as far off as predicting no change. Against internal photoemission, the conduction edges of insulators other than silica lay 0.5 eV too low on silicon, on average, and 0.5 eV too high on germanium. Barriers for holes were 0.7 eV too high on average, and Al₂O₃'s and HfO₂'s on silicon 0.9 to 2.3 eV too high. Nine of the alloy channels weren't compared, SiGe among them. The channel's gap, which the barrier for electrons subtracts, is unchecked, as are the density, the permittivity and the bonds.", "properties": {}}, "caveats": ["By our own rule, a cell is partly crystallised if its cations' strongest Bragg peak is over half a perfect crystal's. Glassy ones have 0.15 to 0.4 of it, and some lie between.", "The hybrid's gaps of these glasses can miss those of real films by about 2 eV either way. Silica's is 9.9 eV against a measured 8.9 (Afanas'ev and Stesmans, 2000)."], "quench_ps": 13.8, "partly_crystallised": false, "density_g_cm3": 5.045, "optical_permittivity_zz": 3.116, "gap_ev": {"r2scan": 4.565, "hse06": 5.66, "dielectric_dependent_pbe0": 7.125, "dielectric_dependent_pbe0_with_vibrations": 7.035}, "cations": {"Al": {"anions_around": 4.435, "median_bond_angstrom": 1.801}, "Ta": {"anions_around": 5.8, "median_bond_angstrom": 1.968}}, "largest_force_left_ev_angstrom": 0.039, "structure_from_learned_potential": {"lattice_angstrom": [[11.412, 0.0, 0.0], [0.0, 11.412, 0.0], [0.0, 0.0, 11.412]], "sites_fractional": [["Al", 0.6713, 0.1694, 0.2163], ["O", 0.6484, 0.1251, 0.8652], ["O", 0.1171, 0.9741, 0.4014], ["Al", 0.3053, 0.2824, 0.6896], ["O", 0.9155, 0.7542, 0.9976], ["O", 0.256, 0.5189, 0.1909], ["O", 0.7448, 0.2051, 0.3526], ["Ta", 0.6828, 0.0523, 0.4411], ["O", 0.5651, 0.5484, 0.5497], ["O", 0.1778, 0.4372, 0.4444], ["O", 0.7936, 0.87, 0.1729], ["O", 0.3407, 0.8603, 0.9652], ["O", 0.5109, 0.1521, 0.6933], ["O", 0.3564, 0.857, 0.4126], ["Ta", 0.1787, 0.0468, 0.2135], ["Al", 0.409, 0.8451, 0.2658], ["O", 0.9395, 0.4015, 0.6757], ["O", 0.7114, 0.7179, 0.5101], ["Al", 0.4565, 0.0212, 0.6276], ["Al", 0.2379, 0.4365, 0.0596], ["O", 0.5182, 0.3179, 0.915], ["Al", 0.8199, 0.3315, 0.7429], ["Al", 0.7051, 0.9813, 0.8639], ["O", 0.3331, 0.2046, 0.8225], ["Ta", 0.5883, 0.6448, 0.4154], ["O", 0.3582, 0.4204, 0.7418], ["O", 0.4789, 0.4998, 0.0245], ["O", 0.481, 0.6889, 0.9548], ["O", 0.7717, 0.3656, 0.8876], ["Ta", 0.4204, 0.5199, 0.8487], ["Ta", 0.4054, 0.2452, 0.3867], ["O", 0.1563, 0.3063, 0.6548], ["O", 0.7176, 0.627, 0.9673], ["O", 0.7763, 0.9478, 0.7274], ["Al", 0.6137, 0.2238, 0.6032], ["Al", 0.5875, 0.6091, 0.0555], ["O", 0.8556, 0.1861, 0.7817], ["Ta", 0.7984, 0.8082, 0.6133], ["O", 0.4365, 0.1023, 0.9802], ["O", 0.9102, 0.0496, 0.3387], ["O", 0.1663, 0.658, 0.3944], ["Ta", 0.0659, 0.3892, 0.5544], ["Al", 0.6389, 0.8651, 0.2143], ["O", 0.6491, 0.4654, 0.127], ["O", 0.221, 0.1048, 0.071], ["Al", 0.0757, 0.7027, 0.5139], ["Al", 0.6466, 0.499, 0.6624], ["Ta", 0.31, 0.7143, 0.0305], ["Ta", 0.9122, 0.231, 0.3089], ["O", 0.4066, 0.6575, 0.7548], ["Al", 0.2967, 0.2029, 0.9798], ["O", 0.9395, 0.2511, 0.9932], ["O", 0.5595, 0.9817, 0.5203], ["Ta", 0.7962, 0.1861, 0.9655], ["Al", 0.0515, 0.3073, 0.0722], ["Al", 0.4972, 0.1759, 0.8524], ["O", 0.5022, 0.9149, 0.1522], ["Al", 0.8895, 0.9926, 0.1847], ["O", 0.3586, 0.3215, 0.083], ["O", 0.0399, 0.567, 0.5888], ["O", 0.7896, 0.9349, 0.4864], ["O", 0.2903, 0.147, 0.3211], ["O", 0.8165, 0.0211, 0.962], ["O", 0.0668, 0.4648, 0.082], ["O", 0.6454, 0.7213, 0.1426], ["O", 0.6656, 0.2343, 0.0701], ["O", 0.5833, 0.899, 0.9194], ["O", 0.6522, 0.7592, 0.7224], ["O", 0.9717, 0.0301, 0.5939], ["O", 0.372, 0.7191, 0.1758], ["O", 0.683, 0.3483, 0.6557], ["O", 0.379, 0.3963, 0.3454], ["Ta", 0.0037, 0.6177, 0.0173], ["O", 0.0516, 0.226, 0.2104], ["O", 0.3586, 0.2653, 0.5435], ["Ta", 0.2378, 0.9178, 0.4992], ["O", 0.8695, 0.5981, 0.143], ["O", 0.2798, 0.9237, 0.2133], ["O", 0.5572, 0.1965, 0.4619], ["O", 0.7822, 0.5366, 0.7285], ["O", 0.1779, 0.3105, 0.9839], ["O", 0.4231, 0.616, 0.3817], ["O", 0.1743, 0.7987, 0.5873], ["O", 0.9847, 0.5623, 0.8654], ["O", 0.9537, 0.8008, 0.4915], ["O", 0.5849, 0.5138, 0.8056], ["O", 0.692, 0.5576, 0.3305], ["O", 0.4488, 0.9059, 0.7274], ["Al", 0.9641, 0.959, 0.4592], ["Al", 0.4582, 0.955, 0.0116], ["O", 0.5289, 0.2453, 0.2336], ["O", 0.3109, 0.034, 0.5857], ["O", 0.8252, 0.1339, 0.1551], ["O", 0.2815, 0.5509, 0.9522], ["Al", 0.7749, 0.4952, 0.2143], ["O", 0.7432, 0.14, 0.5807], ["Al", 0.8549, 0.0769, 0.6735], ["Al", 0.9379, 0.5665, 0.715], ["Ta", 0.2771, 0.542, 0.3485], ["Al", 0.7289, 0.5115, 0.8738], ["O", 0.65, 0.0208, 0.2768], ["O", 0.8606, 0.3723, 0.245], ["O", 0.5602, 0.7978, 0.3349], ["O", 0.1442, 0.7044, 0.0423], ["Al", 0.7926, 0.7287, 0.0853], ["O", 0.9785, 0.287, 0.4527], ["O", 0.9024, 0.7201, 0.6958], ["Ta", 0.5271, 0.3423, 0.0799], ["Ta", 0.5155, 0.7809, 0.8016], ["O", 0.0389, 0.9751, 0.1636]]}, "structure_after_r2scan": {"lattice_angstrom": [[11.424, -0.025, 0.107], [-0.025, 11.439, 0.063], [0.107, 0.063, 11.302]], "sites_fractional": [["Al", 0.6715, 0.1691, 0.2159], ["O", 0.6499, 0.1235, 0.867], ["O", 0.1171, 0.9785, 0.3999], ["Al", 0.3051, 0.2862, 0.69], ["O", 0.9159, 0.752, 0.9956], ["O", 0.2582, 0.523, 0.1836], ["O", 0.7435, 0.204, 0.352], ["Ta", 0.6811, 0.0492, 0.4413], ["O", 0.563, 0.5481, 0.5533], ["O", 0.1808, 0.4405, 0.4414], ["O", 0.7929, 0.8679, 0.1723], ["O", 0.3413, 0.8569, 0.972], ["O", 0.5138, 0.1526, 0.6938], ["O", 0.355, 0.8638, 0.4185], ["Ta", 0.1768, 0.0452, 0.2146], ["Al", 0.4071, 0.8466, 0.271], ["O", 0.9394, 0.4033, 0.6749], ["O", 0.7167, 0.7124, 0.512], ["Al", 0.4533, 0.0248, 0.6301], ["Al", 0.2365, 0.4357, 0.0572], ["O", 0.523, 0.3136, 0.9158], ["Al", 0.8207, 0.3294, 0.741], ["Al", 0.706, 0.9807, 0.8664], ["O", 0.3354, 0.2065, 0.822], ["Ta", 0.5911, 0.643, 0.4174], ["O", 0.3589, 0.4233, 0.7415], ["O", 0.4783, 0.499, 0.0216], ["O", 0.4797, 0.6892, 0.9572], ["O", 0.7715, 0.3652, 0.8858], ["Ta", 0.4194, 0.5253, 0.8457], ["Ta", 0.4047, 0.2457, 0.384], ["O", 0.1567, 0.3099, 0.6552], ["O", 0.717, 0.6271, 0.9658], ["O", 0.7776, 0.9466, 0.7291], ["Al", 0.6157, 0.2252, 0.6002], ["Al", 0.586, 0.6081, 0.0557], ["O", 0.8564, 0.1847, 0.7788], ["Ta", 0.8, 0.8061, 0.6144], ["O", 0.4351, 0.0998, 0.9805], ["O", 0.9078, 0.05, 0.3375], ["O", 0.1709, 0.6615, 0.3899], ["Ta", 0.0671, 0.391, 0.5529], ["Al", 0.6381, 0.8633, 0.2156], ["O", 0.647, 0.4647, 0.1276], ["O", 0.2193, 0.1053, 0.0705], ["Al", 0.0771, 0.7046, 0.5098], ["Al", 0.6491, 0.4984, 0.6617], ["Ta", 0.3088, 0.711, 0.0392], ["Ta", 0.912, 0.2305, 0.3101], ["O", 0.4079, 0.6632, 0.7525], ["Al", 0.2962, 0.2036, 0.9788], ["O", 0.9404, 0.2524, 0.9884], ["O", 0.5568, 0.9802, 0.5231], ["Ta", 0.7979, 0.1848, 0.966], ["Al", 0.05, 0.307, 0.0699], ["Al", 0.4994, 0.1742, 0.8529], ["O", 0.5021, 0.9143, 0.1562], ["Al", 0.8884, 0.9918, 0.1821], ["O", 0.357, 0.3207, 0.0809], ["O", 0.0412, 0.5681, 0.5848], ["O", 0.7883, 0.9327, 0.4871], ["O", 0.2893, 0.1465, 0.3231], ["O", 0.8179, 0.0195, 0.9627], ["O", 0.0658, 0.4637, 0.0825], ["O", 0.6433, 0.7193, 0.1443], ["O", 0.6675, 0.2361, 0.0709], ["O", 0.5839, 0.8984, 0.9239], ["O", 0.6519, 0.7624, 0.7231], ["O", 0.9715, 0.0275, 0.5913], ["O", 0.369, 0.7188, 0.1868], ["O", 0.6864, 0.3484, 0.6523], ["O", 0.378, 0.3955, 0.3363], ["Ta", 0.0038, 0.6169, 0.0167], ["O", 0.0507, 0.2246, 0.2088], ["O", 0.3596, 0.2685, 0.5431], ["Ta", 0.2343, 0.9246, 0.5036], ["O", 0.8675, 0.5959, 0.1425], ["O", 0.2793, 0.9244, 0.2152], ["O", 0.556, 0.1946, 0.4614], ["O", 0.7826, 0.5396, 0.7265], ["O", 0.1779, 0.311, 0.9816], ["O", 0.4264, 0.6123, 0.3846], ["O", 0.17, 0.8013, 0.5877], ["O", 0.9862, 0.5619, 0.864], ["O", 0.955, 0.8005, 0.4853], ["O", 0.5853, 0.5124, 0.806], ["O", 0.6946, 0.5526, 0.3339], ["O", 0.4477, 0.9112, 0.7339], ["Al", 0.9631, 0.9578, 0.456], ["Al", 0.4566, 0.9537, 0.0154], ["O", 0.5273, 0.2411, 0.233], ["O", 0.3071, 0.0374, 0.5936], ["O", 0.8255, 0.133, 0.1526], ["O", 0.2808, 0.5523, 0.9507], ["Al", 0.7729, 0.4912, 0.2136], ["O", 0.7428, 0.1379, 0.5791], ["Al", 0.8546, 0.0752, 0.6715], ["Al", 0.9391, 0.5674, 0.7132], ["Ta", 0.2803, 0.5455, 0.3434], ["Al", 0.7287, 0.511, 0.8733], ["O", 0.6508, 0.0196, 0.2759], ["O", 0.8595, 0.3693, 0.2412], ["O", 0.5609, 0.7979, 0.3409], ["O", 0.143, 0.7044, 0.0461], ["Al", 0.7913, 0.7269, 0.0847], ["O", 0.9785, 0.289, 0.4521], ["O", 0.907, 0.7215, 0.6957], ["Ta", 0.5257, 0.3416, 0.0788], ["Ta", 0.515, 0.7851, 0.8046], ["O", 0.038, 0.9735, 0.1642]]}, "run_times": ["r²SCAN and HSE06 on the channel's crystal in our DFT code (8 atoms): 44 s on 16 vCPUs (Intel Xeon).", "melt, quench and vibrations of the glass with PET-MAD, 6 runs (110 atoms): 2,132 to 2,252 s each on 4 vCPUs (AMD EPYC).", "r²SCAN relaxation of the glass in our DFT code, 6 runs (110 atoms): 205 to 323 s each on 16 vCPUs (AMD EPYC, Intel Xeon).", "levels of the glass in our DFT code, once with HSE06 and twice with dielectric-dependent PBE0, 6 runs (110 atoms): 183 to 778 s each on 16 vCPUs (AMD EPYC, Intel Xeon).", "melt and quench of the insulator on the channel with PET-MAD, 10 runs (243 atoms): 1,032 to 1,824 s each on 16 vCPUs (AMD EPYC).", "r²SCAN relaxation of the stack in our DFT code, 10 runs (243 atoms): 218 to 941 s each on 16 vCPUs (AMD EPYC, Intel Xeon)."]}